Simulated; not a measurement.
{"formula": "Rb2AcF6", "space_group": "Immm", "property": "orbital make-up of the electronic states", "method": {"name": "r²SCAN, with Löwdin's projections of the states", "program": "our DFT code", "known_error": "In our tests on 61 crystals, our DFT code and VASP agreed within 0.05 eV on a centre and 1 point on a share nine times in ten, but another choice of orbitals often changes a share by 10 to 60% of itself, and typically moves a centre by 0.1 eV, or by 0.3 for an early metal's d and 0.7 for a metal's p."}, "notes": ["Our DFT code projects the states on free atoms' orbitals, made orthogonal by Löwdin's method, and our own script averages over energy, so counts and shares are approximate.", "A shell's centre is the mean energy of the middle 80% of its filled states, over all its element's atoms, and its marks are the means around their 10% and 90% points. Its count includes its share of the bonds, so a formally empty shell has one too.", "What a shell has below the lowest energy that is counted, as in the 2s bands of N, O and F, is left out, so its count can be short.", "Energies are from the Fermi level, and states are counted down to −12 eV, or −17 for Rb 4p. A shell may have gaps between its marks, so its centre is a mean and needn't be a level. Weight in a distant band can pull a mark far out, and the centre too.", "Densities of states are of both spins, and are converged to about 5%, except beside narrow peaks and in dips. Those at the Fermi level are averaged over about 0.1 eV, so beside a steep edge they take in its tail.", "The empty d shell of Rb isn't projected on, though those of Ca, Sr and Ba are. So the other atoms' figures take in part of that weight, and can read up to about a fifth higher than they would beside one of those three.", "The rest of the states lies in shells that aren't named, such as most elements' outer s, or in no orbital, as between the atoms. Most metals' empty p shells aren't projected on, so their neighbours' counts and shares take in part of that weight.", "The d shell of Ac is wide enough to take in part of the neighbours' states, so its weight in the filled states and at the Fermi level can be too high.", "The f shell of Ac is empty in the free atom, so its count is mixed in from other states, and its weight in the filled states and at the Fermi level depends much on the projection.", "These states are calculated without spin–orbit coupling, which would split Rb 4p.", "The remaining notes are on the crystal's structure and ground state.", "The ground state's two gaps alone don't show whether spin–orbit coupling has inverted the bands.", "r²SCAN can give a metal moments that are too large, or that the real one lacks, and can choose the wrong order."], "caution": "The crystal's structure or ground state is in some doubt; see the notes after the results.", "structure": {"cell": {"a": 4.38, "b": 6.413, "c": 13.215}, "sites": [["Rb", "4i", 0, 0, 0.3349], ["Ac", "2a", 0, 0, 0], ["F", "4h", 0, 0.2941, 0.5], ["F", "8l", 0, 0.2225, 0.1463]], "relaxed_in": "r²SCAN", "starting_structure": "a calculated one from the Alexandria database"}, "values": {"filled_shells": {"Rb 4p": {"electrons_per_atom": 6.0, "centre_eV": -6.48, "lower_mark_eV": -6.6, "upper_mark_eV": -6.2}, "Ac 6d": {"electrons_per_atom": 0.9, "centre_eV": -1.64, "lower_mark_eV": -2.7, "upper_mark_eV": -1.1}, "Ac 5f": {"electrons_per_atom": 0.4, "centre_eV": -1.08, "lower_mark_eV": -2.7, "upper_mark_eV": -0.4}, "F 2p": {"electrons_per_atom": 5.6, "centre_eV": -0.98, "lower_mark_eV": -1.9, "upper_mark_eV": -0.3}}, "states_at_the_fermi_level_per_eV_per_atom": 0.92, "mean_states_per_eV_per_atom_in_ranges_from_the_fermi_level": {"−1.5 to 0 eV": 2.08, "−0.3 to 0 eV": 1.02, "0 to 0.3 eV": 0.36, "0 to 1.5 eV": 0.073}, "shares_at_the_fermi_level_percent": {"F 2p": 91, "Ac 5f": 1, "the rest": 7}, "states_at_the_fermi_level_per_eV_per_atom_of_its_element": {"Ac 6d": 0.002, "Ac 5f": 0.095, "F 2p": 1.26}}, "ground_state": {"method": "r²SCAN", "program": "our DFT code", "energy_above_hull_meV_per_atom": 101, "magnetic_order": "ferromagnetic", "kind_of_order_is_decided_in_this_method": false}, "notes_on_the_results": {"notes": ["Within 1.5 eV of the Fermi level the density of states, per eV and atom and averaged over about 0.1 eV, is highest (2.92) at −0.50 eV. It stays above half of that from −1.63 to −0.23 eV, which reaches beyond those 1.5 eV. Within 1.5 eV of the Fermi level it is lowest (0.000) at the upper end of that range.", "The remaining notes are on the crystal's structure and ground state.", "Another structure of this formula, one built by analogy with a form of Rb₂TbF₆, in space group C2/c, lies 40 meV per atom below the crystal.", "The magnetic order is undecided, since the lowest states are too close to rank with confidence.", "The crystal's carriers and moments are those of holes in its anions' p bands. A functional without exact exchange spreads such holes too far, and so can a hybrid on the same symmetric structure. A real crystal would probably trap them, on single anions or in bonds between two, and not be a magnetic metal."]}, "run_times": {"this_property": ["Our DFT code, r²SCAN single point with density of states (9 atoms, 9×9×9 k-mesh, 16×16×16 k-mesh for the density of states, spin-polarised): 2.0 min on 16 vCPUs (Intel Xeon)."]}}